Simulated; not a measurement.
{"formula": "Sr2AgGe3", "space_group": "Fmmm", "property": "Bader charges", "method": {"name": "r²SCAN, with Bader's analysis of the density", "program": "our DFT code", "known_error": "In our tests on over 100 crystals, our DFT code's and VASP's mean charges of an element differed by 0.01 e in the median, and by about 0.3 e at most, in perchlorates, where our DFT code's match a calculation with all the electrons."}, "notes": ["Sites are numbered by element in the order of the structure's list, and are given only where an element's atoms differ by 0.05 e or more.", "A Bader charge is not an oxidation state: in a salt it's usually smaller, and in an alloy it also counts how the atoms share the space.", "Our own script averages the atoms' charges, and gives any maximum of the density on a bond between two like atoms of a non-metal or metalloid to those atoms.", "Electrons between the atoms, as in an electride, count as an atom's unless the density has a maximum there."], "values": {"mean_charges_e": {"Sr": 1.4, "Ag": -0.56, "Ge": -0.75}, "charges_of_unlike_sites_e": {"Ge1": -0.79, "Ge2": -0.73}, "mean_basin_volumes_Å3": {"Sr": 20.2, "Ag": 26.7, "Ge": 28.1}}, "structure": {"cell": {"a": 8.702, "b": 9.263, "c": 15.034}, "sites": [["Sr", "8f", 0.25, 0.25, 0.25], ["Sr", "8h", 0, 0.246, 0], ["Ag", "8i", 0, 0, 0.3337], ["Ge", "8i", 0, 0, 0.164], ["Ge", "16n", 0.2471, 0, 0.0819]], "relaxed_in": "r²SCAN", "starting_structure": "a calculated one, made by putting other elements into a structure from the Materials Project or the Crystallography Open Database and relaxing it with the learned potential PET-OMat"}, "ground_state": {"method": "r²SCAN", "program": "our DFT code", "energy_above_hull_meV_per_atom": 0, "magnetic_order": "none"}, "run_times": {"this_property": ["Our DFT code, r²SCAN single point with Bader charges (12 atoms, 288 k-points): 14 s on 16 vCPUs (AMD EPYC)."]}}